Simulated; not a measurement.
{"formula": "C7H20ClO2PSi2", "space_group": "P-1", "property": "relaxed structure and formation energy", "method": {"name": "r²SCAN+rVV10", "program": "dft", "known_error": "On molecular and organic crystals with hydrogen in our tests, none with a Hubbard U, it put 14 formation energies 0.1 eV per atom below their measured enthalpies, and made volumes 5% too small, on average. Its competing phases and elements may have used any of our builds. Put on one zero, their energies agreed within 0.13 meV per atom in nine of ten, but about one magnetic run in fifty ended in another state."}, "notes": ["The hull is built from a list of measured and predicted phases of these elements, in the same method. Most of those were relaxed by a learned potential and then loosely by DFT, which in a few left the potential's cell as it was.", "The formation energy leaves out zero-point energy, which matters with so much hydrogen.", "The cohesive energy is relative to free atoms, and not to free molecules.", "An organic compound can lie far above the hull and still keep, since its bonds change only over high barriers.", "The groups are judged by their atoms' distances, and leave out bonds to metals.", "A label such as H1 counts that element's sites, in the structure's order.", "Our list of phases has no other structure of this formula, so none was compared.", "In a crystal of molecules, the gap in r²SCAN+rVV10 was typically 35 to 45% narrower than by G₀W₀ in our tests."], "structure": {"cell": {"a": 6.546, "b": 8.668, "c": 12.371, "alpha": 76.33, "beta": 75.98, "gamma": 73.67}, "sites": [["H", "2i", -0.0186, 0.0858, 0.3595], ["H", "2i", 0.019, 0.1326, 0.8209], ["H", "2i", 0.0301, 0.7244, 1.0007], ["H", "2i", 0.0685, 0.2237, 0.676], ["H", "2i", 0.1187, 0.0746, 0.0385], ["H", "2i", 0.1337, 0.6705, 0.2261], ["H", "2i", 0.1305, 0.5055, 0.7238], ["H", "2i", 0.1524, 0.8603, 0.8916], ["H", "2i", 0.204, 0.4935, 0.8543], ["H", "2i", 0.2934, 0.44, 0.0371], ["H", "2i", 0.2574, 0.7267, 0.4787], ["H", "2i", 0.2938, 0.6312, 0.7343], ["H", "2i", 0.3864, 0.3887, 0.1664], ["H", "2i", 0.3892, 0.058, 0.8348], ["H", "2i", 0.3765, 0.9547, 0.6003], ["H", "2i", 0.4399, 0.9388, 0.075], ["H", "2i", 0.4637, 0.2462, 0.0743], ["H", "2i", 0.445, 0.6117, 0.3811], ["H", "2i", 0.4132, 0.2459, 0.8559], ["H", "2i", 0.5142, 0.7702, 0.4199], ["Si", "2i", 0.084, 0.2588, 0.1769], ["Si", "2i", 0.2697, 0.8733, 0.2779], ["C", "2i", 0.0001, 0.8232, 0.9284], ["C", "2i", 0.0576, 0.791, 0.2488], ["C", "2i", 0.1404, 0.093, 0.306], ["C", "2i", 0.1569, 0.5772, 0.7784], ["C", "2i", 0.3296, 0.3406, 0.1081], ["C", "2i", 0.3808, 0.7344, 0.4016], ["C", "2i", 0.4974, 0.8786, 0.1536], ["P", "2i", 0.2798, 0.1303, 0.398], ["O", "2i", 0.2367, 0.0407, 0.5168], ["O", "2i", 0.4757, 0.8974, 0.6585], ["Cl", "2i", 0.1873, 0.3741, 0.4082]], "relaxed_in": "r²SCAN+rVV10", "before_relaxation": {"source": "a measured one from the Crystallography Open Database", "space_group": "P-1", "cell": {"a": 6.79, "b": 8.77, "c": 12.554, "alpha": 75.31, "beta": 77.23, "gamma": 72.82}, "sites": [["H", "2i", 0.0025, 0.0748, 0.3536], ["H", "2i", 0.0036, 0.1357, 0.8147], ["H", "2i", 0.0372, 0.7313, 0.9875], ["H", "2i", 0.0544, 0.2106, 0.6845], ["H", "2i", 0.1111, 0.0916, 0.0497], ["H", "2i", 0.1137, 0.6811, 0.2351], ["H", "2i", 0.1257, 0.5372, 0.7194], ["H", "2i", 0.127, 0.8635, 0.8911], ["H", "2i", 0.2004, 0.5042, 0.8373], ["H", "2i", 0.2697, 0.4263, 0.0522], ["H", "2i", 0.2728, 0.7194, 0.465], ["H", "2i", 0.2741, 0.6385, 0.736], ["H", "2i", 0.3418, 0.3856, 0.1715], ["H", "2i", 0.4137, 0.0852, 0.8283], ["H", "2i", 0.418, 0.946, 0.6098], ["H", "2i", 0.4225, 0.9441, 0.0899], ["H", "2i", 0.4239, 0.2537, 0.0935], ["H", "2i", 0.4307, 0.6103, 0.3818], ["H", "2i", 0.457, 0.2374, 0.859], ["H", "2i", 0.4966, 0.7533, 0.4118], ["Si", "2i", 0.0757, 0.2537, 0.1824], ["Si", "2i", 0.2663, 0.8661, 0.2776], ["C", "2i", 0.0038, 0.8213, 0.9243], ["C", "2i", 0.0555, 0.7914, 0.2501], ["C", "2i", 0.1415, 0.0817, 0.308], ["C", "2i", 0.159, 0.5877, 0.7722], ["C", "2i", 0.305, 0.3401, 0.1172], ["C", "2i", 0.3801, 0.7199, 0.3984], ["C", "2i", 0.4799, 0.8727, 0.1556], ["P", "2i", 0.278, 0.1154, 0.3999], ["O", "2i", 0.2459, 0.0194, 0.5159], ["O", "2i", 0.4911, 0.9067, 0.6555], ["Cl", "2i", 0.1791, 0.3536, 0.4139]]}}, "values": {"formation_energy_eV_per_atom": -0.432, "energy_above_hull_meV_per_atom": 116, "cohesive_energy_eV_per_atom": 4.1, "band_gap_eV": 6.18, "gap_is_direct": false, "least_direct_gap_eV": 6.2, "density_g_per_cm3": 1.34, "volume_Å3_per_atom": 9.74, "magnetic_order": "none", "covalent_groups_of_non_metals_per_formula_unit": {"C7H20ClO2PSi2": 1}, "dimensions_of_bonding": 0, "is_polar": false, "nearest_neighbours_Å": {"H–O": 1.03, "H–C": 1.09, "P–O": 1.49, "Si–C": 1.87, "P–Cl": 2.05}, "neighbours": {"H1, H2, H3, H4, H5, H6, H7, H8, H9, H10, H11, H12, H13, H14, H16, H17, H18, H19 and H20": "1 C at 1.09 to 1.10 Å", "H15": "1 O at 1.03 Å, facing 1 O at 1.47 Å (O–H···O 178°)", "Si1 and Si2": "4 C at 1.87 to 1.93 Å [SiC₄ tetrahedron, angles 104 to 112°]", "C1, C2, C4, C5, C6 and C7": "3 H at 1.09 to 1.10 Å and 1 Si at 1.87 Å", "C3": "1 H at 1.10 Å, 1 P at 1.75 Å and 2 Si at 1.91 and 1.93 Å", "P": "2 O at 1.49 and 1.56 Å (114° apart), 1 C at 1.75 Å and 1 Cl at 2.05 Å", "O1": "1 H at 1.47 Å (bonded to another atom) and 1 P at 1.49 Å", "O2": "1 H at 1.03 Å and 1 P at 1.56 Å", "Cl": "1 P at 2.05 Å"}, "shortest_distances_of_other_pairs_Å": {"Si–Si": 3.27}, "lowest_mixture_of_other_formulas": [{"formula": "C4H12PCl", "space_group": "P6_3mc", "share_of_atoms": 0.545, "formation_energy_eV_per_atom": -0.318, "structure_is_by_analogy": true}, {"formula": "CH4", "space_group": "I-43m", "share_of_atoms": 0.303, "formation_energy_eV_per_atom": -0.258, "structure_is_from": "the Materials Project"}, {"formula": "SiO2", "space_group": "P3_221", "share_of_atoms": 0.091, "formation_energy_eV_per_atom": -3.055, "structure_is_from": "the Materials Project"}, {"formula": "SiC", "space_group": "P6_3mc", "share_of_atoms": 0.061, "formation_energy_eV_per_atom": -0.324, "structure_is_from": "the Materials Project"}], "energy_above_that_mixture_meV_per_atom": 116}, "measured": ["Measured at 133 K: a = 6.790 Å, b = 8.770 Å, c = 12.554 Å, α = 75.31°, β = 77.23° and γ = 72.82° (Khan et al., Dalton Transactions, 2003; COD 7012851). The relaxed volume is 5.8% smaller. In the measured cell, the relaxed fractional coordinates put every atom but H within 0.20 Å of its measured place, and every H within 0.33 Å. A measured place of H is often rough, above all where it was found with X-rays, which hardly see H and put it too near the atom that it is bonded to."], "notes_on_the_results": {"notes": ["DFT reaches this structure both by itself and after a learned potential has taken the relaxation's first steps. No distortion of lower symmetry was looked for, except any that an order of spins or orbitals brings, so the crystal may be unstable against one.", "Its volume ends 6% smaller than in the measured structure from which it began. The calculation leaves out thermal and zero-point expansion.", "Through its 4 C, each Si shares corners with 1 Si (Si–C–Si 117°) and 1 P. Through its 1 C, 2 O and 1 Cl, P shares corners with 2 Si.", "The strongest bonds, judged by their lengths, form separate H₂₀Si₂C₇PO₂Cl groups, and the shortest contact between those is H–O at 1.47 Å. Between atoms other than H it is O–O at 2.50 Å.", "The formation energy is relative to H₂ molecules, diamond Si, graphite, black P (measured enthalpies usually start from red P or else from white P, which lies higher), O₂ molecules and Cl₂ molecules.", "No moments survive from a start with parallel spins.", "The band gap is indirect, from the zone-boundary point k = (0, 0, 0.5) to Γ. At their nearest, the two edges' k-points lie 0.27 Å⁻¹ apart. The least direct gap lies at Γ. Here k is in the reciprocal axes of the conventional cell."]}, "run_times": {"relaxation_and_ground_state": ["The learned potential PET-MAD, first guess at the structure, which DFT may not use (66 atoms): 46 s on 4 vCPUs (AMD EPYC).", "r²SCAN+rVV10 single point, 2 runs (66 atoms, 18 k-points, spin-polarised): 11 to 14 s each on 16 vCPUs (AMD EPYC).", "r²SCAN+rVV10 relaxation, 4 runs (66 atoms): from 10 s (18 k-points, 2 steps) to 37 s (18 k-points, 12 steps) on 16 vCPUs (AMD EPYC), summing to 1.7 min.", "r²SCAN+rVV10 single point with band energies, 3 runs (66 atoms, 18 k-points): from 16 s (bands at 15 k-points) to 34 s (bands at 94 k-points) on 16 vCPUs (AMD EPYC), summing to 70 s.", "Together these used 56 vCPU-minutes."]}}